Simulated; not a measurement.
{"formula": "FrCmSe4", "space_group": "P4/nbm", "property": "refractive index and optical absorption", "method": {"name": "r²SCAN+rVV10 by independent particles, moved to HSE06's gap, without excitons, local fields, phonons or spin–orbit coupling", "program": "dft", "known_error": "We have no test on magnets, and in our tests on 54 other crystals with direct gaps over 1.2 eV, it missed the refractive index measured below the gap by 3% on average."}, "notes": ["The onsets share the error of HSE06's gap. We have no test on such magnets, and in our tests on four magnetic dioxides of actinides HSE06 missed the measured gap by 0.3 eV on average.", "The remaining notes are on the crystal's structure and ground state.", "Nearly all the compounds of Cm and Fr from which the hull is built are copies of like elements' compounds, so a missing competing phase is likelier than usual.", "r²SCAN+rVV10 can choose the wrong magnetic order, or give one to a crystal that really has none."], "caution": "Some of these results are doubtful; see the notes after them.", "structure": {"origin_choice": 2, "cell": {"a": 6.342, "c": 9.122}, "sites": [["Fr", "2a", 0.25, 0.25, 0], ["Cm", "2b", 0.25, 0.25, 0.5], ["Se", "8m", 0.1162, 0.8838, 0.3098]], "relaxed_in": "r²SCAN+rVV10", "starting_structure": "a guess, made by putting other elements into another crystal's structure, with its cell estimated from like compounds, by learned potentials and a fit to DFT's volumes"}, "values": {"refractive_index_at_long_wavelengths": 2.61, "electronic_permittivity": 6.81, "refractive_index_at_589_nm": 2.97, "refractive_index_at_589_nm_by_polarisation": {"across c": 3.2, "along c": 2.46}, "birefringence_at_long_wavelengths": 0.463, "birefringence_at_589_nm": 0.732, "abbe_number": null, "onset_of_direct_absorption_at_1_per_μm_eV": 2.21, "onset_above_band_gap_eV": 0.83, "onset_of_direct_absorption_at_10_per_μm_eV": 2.62, "direct_absorption_at_589_nm_per_μm": 0.052, "efficiency_of_an_ideal_solar_cell_0.5_μm_thick_by_direct_absorption_percent": 10.5}, "ground_state": {"method": "r²SCAN+rVV10", "program": "dft", "energy_above_hull_meV_per_atom": 0, "magnetic_order": "antiferromagnetic"}, "notes_on_the_results": {"notes": ["Every transition is moved up by 0.45 eV, which makes the least direct gap 1.93 eV, as in HSE06. The band gap in HSE06 is 1.38 eV, and without phonons nothing is absorbed between the two.", "The transition across r²SCAN+rVV10's least direct gap, at Γ, is forbidden or nearly so: its Kane energy 2|p|²/m is under 0.01 eV. The first transition at that point whose mean Kane energy is 1 eV or more lies 2.29 eV higher.", "Some polarisation reaches 1 per μm at 2.19 eV, and at 2.43 eV all of them do, a spread of 0.25 eV. By axis, it is first reached at 2.19 eV across c and 2.43 eV along c.", "Up to 9 eV, the mean ε₂, smoothed by 0.1 eV, has peaks of 8.8 at 4.1 eV, 7.2 at 5.1 eV and 6.6 at 6.6 eV.", "Light of 589 nm lies above the direct gap, so the index there is the real part of a complex one, which we haven't tested and which can change fast with the wavelength. The mean index rises by 0.3749 from 656 to 486 nm, for an Abbe number of 5.3, which doesn't count, since the crystal absorbs at or near those wavelengths.", "Sunlight (AM1.5G) offers 33.5 mA/cm² above the band gap of 1.38 eV, of which a film 500 nm thick on a mirror, with no reflection at its front, absorbs 10.8 by direct transitions. With only the radiative loss of a perfect absorber with that gap, a film's efficiency would be 10.5%. With so indirect a gap a real film also absorbs with a phonon's help, as silicon does, and could be far more efficient.", "In a magnet one shift for all transitions is crude, and those within an ion's own shell, which colour many such crystals, are missing. Local fields, which are strong in a molecule or a molecular ion, would lower the index most along its bonds, and can halve the birefringence. If p, d or f levels of Cm form a band edge, spin–orbit coupling mixes them, which can brighten a weak or forbidden transition, though not one that parity forbids, and can shrink the spread between polarisations. r²SCAN+rVV10 misplaces the f levels of Cm, so the transitions from or to them are unreliable.", "The remaining notes are on the crystal's structure and ground state.", "At its size, the gap in r²SCAN+rVV10 is typically 20 to 40% too narrow, by our tests, and can be under half the real one."]}, "run_times": {"this_property": ["HSE06 single point with band energies (12 atoms, 18 k-points, bands at 5 k-points, spin-polarised): 6.6 min on 32 vCPUs (Intel Xeon).", "PBEsol+U single point (12 atoms, 8 k-points, spin-polarised): 48 s on 4 vCPUs (Intel Xeon).", "HSE06 single point (12 atoms, 18 k-points, spin-polarised): 3.5 min on 16 vCPUs (Intel Xeon).", "r²SCAN+rVV10 single point with independent-particle optics (12 atoms, 100 k-points, 89 empty bands, k·p interpolation between the k-points, spin-polarised): 66 min on 4 vCPUs (Intel Xeon).", "r²SCAN+rVV10 single point with independent-particle optics (12 atoms, 100 k-points, 1 k-point for the optics, 44 empty bands, spin-polarised): 80 s on 16 vCPUs (Intel Xeon).", "Together these used 9.2 vCPU-hours."]}}